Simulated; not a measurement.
{"step": "cyclo[CCCHCHCHCH]* → CCHCHCHCHC*", "face": "TiSi(210)", "about": "Part of a network of reactions for the thermal atomic layer deposition of TiSi on itself. The slab was cut from the crystal at rev-vdW-DF2's lattice (a = 6.520, b = 3.632, c = 4.994 Å), and is 8.2 Å thick, with its lowest 56% of atoms held and Si outermost. In rev-vdW-DF2 it had the lowest surface energy of 38 endings of 9 low-index faces that aren't polar, each in its smallest cell, at chemical potentials midway between those of the film's equilibria with its two neighbouring solids. In rev-vdW-DF2's tests of this slab with Cl, CO and an adatom, a finer k-mesh than the energies' moved an energy of adsorption by up to 0.005 eV (0.3%), a wider cell (where the site was the same) by 0.006 eV (0.4%), and more held layers by 0.03 eV (1.6%), where the percentages are of those energies' mean size.", "method": "Plane-wave PAW DFT in our DFT code. rev-vdW-DF2 made the structures and vibrations, from starts that learned potentials proposed, and r²SCAN+rVV10, optB88-vdW and RPBE are single points on those structures. optB88-vdW is close kin to rev-vdW-DF2, so their agreement shows little, and RPBE has no dispersion, so it binds large fragments too weakly. A star marks what is adsorbed. Each fragment is alone in its cell on a clean face, where a film that grows is crowded and rough. Energies are electronic, with no zero-point energy unless they say so. The slab is Ti32Si32, with its lowest 36 atoms held, in a cell of 0.97 nm² by 25 Å, with a dipole correction. Its k-mesh is 2×2 shifted for structures and 3×3 shifted for energies, which are extrapolated from a Gaussian smearing of 0.2 eV. Each energy had a search for lower electronic states. rev-vdW-DF2's also tested for a magnet, and the other methods have spin only where it found one. Wavenumbers are with the slab held still, so by the reduced mass the stretch of a bond to one of its atoms is too low, by up to about half where that atom is much the lighter. Reactants and products are each at their lowest found, and apart, from runs that aren't among those timed here. Atoms count as bonded within 1.22 times the sum of their covalent radii plus 0.1 Å, and hollows of different stacking aren't told apart.", "search": "The learned potential PET-MAD began 18 scans and 40 guesses with the bonds half made, and refined the lowest, which it also tried at 24 other places. Another learned potential climbed from 32 copies of the lowest tops. DFT tried 2 of the lowest paths, and a lower one may exist. Moves between sites and conformers are taken to be faster than the step. One calculator jumped between all these structures, which is the likely cause of any warning on its trajectory's energy.", "known_errors": ["Against 15 barriers of small molecules on Ru, Rh, Ir and NiAl, derived from measurements (three are those of functionals that match molecular beams, one of them RPBE), the mean absolute error was 0.41 eV (46% of the mean size) in rev-vdW-DF2, 0.50 (55%) in r²SCAN+rVV10, 0.35 (39%) in optB88-vdW and 0.16 (18%) in RPBE. On average rev-vdW-DF2 put the 7 from the gas 0.56 eV (77%) too low, the 5 splittings on the surface 0.29 eV (31%) too low and the 3 recombinations 0.28 eV (22%) too high. In rev-vdW-DF2, 29 differences between them of over 0.2 eV (0.87 on average) were 58% off, and 86% had the right sign. So rev-vdW-DF2 missed our pass mark (0.2 eV and 25%, with differences under 50% off and 85% right in sign). RPBE met it. Trends between faces are barely tested. No measured case had a halogen, a precursor or a large ligand, or was on Mo or a silicide.", "A random 162 steps were searched again on PET-MAD alone, about three times as hard and from another seed. In rev-vdW-DF2 its top was over 0.1 eV lower (about 14% of a typical barrier) in 24, and that much higher in 11. Only 10 of the lower ones were converged saddles that lead to the products, and those were at most 0.5 eV lower.", "As a test of the program alone, VASP made r²SCAN+rVV10 single points on the same structures for 1099 steps of smaller fragments without spin. Its barriers differed from our DFT code's by a mean 0.004 eV (0.6% of their mean size), and by at most 0.03."], "outcome": "The top is a saddle that was converged on DFT's forces, with a negative curvature along its mode. DFT relaxations from its two sides gave the structures before and after it. Those could stop at 0.05 eV/Å, so either may be a shelf and no true minimum.", "top_above_the_reactants_eV": {"rev-vdW-DF2": 1.04, "r²SCAN+rVV10": 1.18, "optB88-vdW": 1.09, "RPBE": 1.28, "range": "0.24 eV, 21% of their mean size (0.14 eV without RPBE)"}, "reaction_energy_eV": {"rev-vdW-DF2": -0.08, "r²SCAN+rVV10": -0.1, "optB88-vdW": -0.04, "RPBE": 0.34, "range": "0.44 eV, 314% of their mean size (0.06 eV without RPBE)", "signs": "differ, but only by RPBE's"}, "rates": {"about": "By transition-state theory, at kT/h over the highest in free energy of the top and the two sides, with no tunnelling, diffusion or count of equivalent paths. Where two fragments meet, a constant is per site, and is to be multiplied by both coverages. The adsorbate's atoms vibrate harmonically on a rigid slab, with imaginary modes and those under 50 cm⁻¹ raised to that, which understates the entropy of what is loosely bound.", "°C": [200, 300, 400], "forward": {"rev-vdW-DF2_zero_point_change_to_the_top_eV": -0.11, "rev-vdW-DF2_prefactor_over_the_top_at_300_°C_per_s": "4.5e+12", "log10_rate_constant_per_s": {"rev-vdW-DF2": [2.7, 4.5, 5.7], "r²SCAN+rVV10": [1.2, 3.3, 4.8], "optB88-vdW": [2.2, 4.1, 5.4], "RPBE": [0.1, 2.4, 4.0], "range": [2.6, 2.1, 1.7], "range_without_RPBE": [1.5, 1.2, 0.9]}}, "backward": {"rev-vdW-DF2_zero_point_change_to_the_top_eV": -0.06, "rev-vdW-DF2_prefactor_over_the_top_at_300_°C_per_s": "3.1e+13", "log10_rate_constant_per_s": {"rev-vdW-DF2": [2.1, 4.2, 5.6], "r²SCAN+rVV10": [0.4, 2.8, 4.4], "optB88-vdW": [2.0, 4.1, 5.6], "RPBE": [4.0, 5.7, 6.9], "range": [3.6, 2.9, 2.5], "range_without_RPBE": [1.7, 1.4, 1.2]}}}, "in_rev-vdW-DF2": {"apart": {"cyclo[CCCHCHCHCH]*": "C to 1 Si and 2 Ti (×2)", "CCHCHCHCHC*": "C to 1 Si and 2 Ti (×2); C to 1 Ti (×3)"}, "along_the_path": {"before": {"eV_against_the_top_on_the_structures_mesh": -0.82, "parting_C1–C2_Å": 1.4, "bonded": "C to 2 Ti (×2); C to 1 Ti"}, "top": {"eV_against_the_top_on_the_structures_mesh": 0.0, "parting_C1–C2_Å": 1.9, "bonded": "C to 1 Si and 2 Ti (×2); C to 1 Ti (×2)"}, "after": {"eV_against_the_top_on_the_structures_mesh": -0.55, "parting_C1–C2_Å": 2.73, "bonded": "C to 1 Si and 2 Ti (×2); C to 1 Ti (×2)"}}, "at_the_top": {"bonds_to_the_slab_Å": {"C1–Ti(s)": [2.06, 2.33], "C1–Si(s)": [2.12], "C2–Ti(s)": [2.06, 2.37], "C2–Si(s)": [2.08], "C3–Ti(s)": [2.49], "C9–Ti(s)": [2.48]}, "own_bonds_Å": {"C1–C2": 1.9, "C2–C3": 1.4, "C3–C5": 1.43, "C5–C7": 1.37, "C1–C9": 1.41, "C7–C9": 1.43}, "bader_charge_e": -1.81, "bader_charges_e": {"C1": -0.84, "C2": -0.82, "C3": -0.12, "C5": -0.02, "C7": -0.02, "C9": -0.13}, "work_function_eV": {"clean": 4.59, "with_it": 4.13}, "d_band_centre_of_the_bonded_atoms_when_clean_eV": 1.03, "largest_move_of_a_slab_atom_Å": 0.27, "wavenumbers_cm-1": "389i 103 114 167 220 280 329 380 394 516 552 581 652 716 771 876 915 974 1043 1158 1204 1213 1333 1371 1430 1505 2969 3009 3075 3092", "structure_Å": "C1 0.00 0.00 0.91; C2 0.83 -1.70 0.93; C3 0.29 -2.54 1.92; H4 0.87 -3.41 2.25; C5 -0.90 -2.25 2.65; H6 -1.30 -3.04 3.29; C7 -1.50 -1.02 2.65; H8 -2.37 -0.84 3.29; C9 -0.98 0.10 1.92; H10 -1.28 1.09 2.28; Ti(s) 0.92 -0.63 -0.82; Ti(s) -1.87 0.59 -0.34; Si(s) 0.33 1.90 0.05; Ti(s) 0.35 -3.67 -0.31; Si(s) 2.57 -2.43 0.05"}}, "run_times": ["a search for a fragment's poses with the learned potential PET-MAD (74 atoms): 593 s on 16 vCPUs (Intel Xeon).", "a search for a step's saddles with the learned potential PET-MAD (74 atoms): 411 s on 16 vCPUs (AMD EPYC).", "rev-vdW-DF2 search for a saddle and its ends in our DFT code, with the learned potential PET-MAD choosing the steps (74 atoms): 382 s on 16 vCPUs (AMD EPYC).", "rev-vdW-DF2 relaxation of a slab in our DFT code (64 atoms): 52 s on 16 vCPUs (Intel Xeon).", "rev-vdW-DF2 single point on a slab in our DFT code, with a search for lower electronic states, 3 runs (64 to 74 atoms): 60 to 227 s each on 16 vCPUs (AMD EPYC, Intel Xeon).", "r²SCAN+rVV10 single point on a slab in our DFT code, with a search for lower electronic states, 2 runs (64 to 74 atoms): 118 to 346 s each on 16 vCPUs (AMD EPYC, Intel Xeon).", "optB88-vdW single point on a slab in our DFT code, with a search for lower electronic states, 2 runs (64 to 74 atoms): 48 to 72 s each on 16 vCPUs (Intel Xeon).", "RPBE single point on a slab in our DFT code, with a search for lower electronic states, 2 runs (64 to 74 atoms): 32 to 61 s each on 16 vCPUs (AMD EPYC, Intel Xeon).", "searches for saddles and their ends with a learned potential, and not DFT (74 atoms): 16 s on one shared H100.", "rev-vdW-DF2 force constants of an adsorbate by finite differences in our DFT code, 2 runs (74 atoms): 336 to 596 s each on 16 vCPUs (AMD EPYC, Intel Xeon)."]}